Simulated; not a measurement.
{"formula": "Rh(SO4)F", "space_group": "P-1", "property": "Seebeck coefficient against doping and temperature", "of": {"carriers": "holes"}, "method": {"name": "Boltzmann equation at a constant relaxation time, on r²SCAN's bands with spin–orbit coupling", "program": "The DFT code and BoltzTraP2 26.3.1", "known_error": "In our only tests with gaps over 1 eV in r²SCAN, on three oxides and TiCoSb, whose gaps reach 2.2 eV, it fell short of all 14 measured coefficients, typically by a third."}, "notes": ["BoltzTraP2 interpolated the bands from 406 k-points that symmetry leaves distinct, and misses further points near the edges by about 1 meV.", "Each mass is that of one parabolic band with as many holes and the same conductivity or Seebeck coefficient.", "The values without an axis are for grains of all orientations side by side. In so low a symmetry the axes are the conductivity's principal ones, which are found anew at each doping and temperature.", "While one sign of carrier conducts, the coefficient depends on how the relaxation time changes with energy, and not on its length. The second set of values has scattering in proportion to the density of states, which in doped crystals missed measurements by more, nearly always falling short, and sometimes had the wrong sign.", "Doping only moves the Fermi level in the static crystal's bands, which is crude at 10²¹ per cm³. Phonon drag and polarons are left out, and whether the crystal can be so doped or so heated isn't calculated.", "The remaining notes are on the crystal's structure and ground state.", "In our tests on compounds of Rh, Ir, Pd, Pt or Au with oxygen or a halogen, the gap in r²SCAN was typically 30 to 50% narrower than HSE06's, which may itself be too wide."], "caution": "Some of these results are doubtful; see the notes after them.", "structure": {"cell": {"a": 5.039, "b": 5.185, "c": 7.211, "alpha": 68.28, "beta": 69.28, "gamma": 84.33}, "sites": [["Rh", "1a", 0, 0, 0], ["Rh", "1f", 0.5, 0, 0.5], ["S", "2i", 0.0646, 0.3628, 0.2646], ["O", "2i", 0.164, 0.6575, 0.1651], ["O", "2i", 0.1729, 0.2364, 0.4436], ["O", "2i", 0.1791, 0.2238, 0.1077], ["O", "2i", 0.2506, 0.6486, 0.65], ["F", "2i", 0.3774, 0.0716, 0.7692]], "relaxed_in": "r²SCAN", "starting_structure": "a calculated one from the Open Quantum Materials Database"}, "values": {"net_doping_per_cm3": [1e+18, 1e+19, 1e+20, 1e+21], "seebeck_coefficient_microvolt_per_K": {"300 K": [750, 552, 356, 170], "600 K": [818, 619, 421, 224], "900 K": [817, 649, 451, 252]}, "seebeck_coefficient_with_scattering_by_density_of_states_microvolt_per_K": {"300 K": [682, 484, 291, 130], "600 K": [791, 592, 395, 207], "900 K": [785, 636, 438, 243]}, "seebeck_coefficient_by_axis_microvolt_per_K": {"best conducting": {"300 K": [756, 558, 361, 176], "600 K": [823, 625, 427, 229], "900 K": [808, 650, 452, 252]}, "second": {"300 K": [765, 567, 370, 180], "600 K": [820, 622, 424, 224], "900 K": [825, 647, 449, 249]}, "third": {"300 K": [711, 512, 315, 128], "600 K": [790, 592, 394, 202], "900 K": [837, 649, 451, 258]}}, "conductivity_over_relaxation_time_1e18_per_ohm_m_s": {"300 K": [0.0057, 0.057, 0.57, 5.2], "600 K": [0.0045, 0.045, 0.45, 4.3], "900 K": [0.0039, 0.038, 0.38, 3.7]}, "conductivity_over_relaxation_time_by_axis_1e18_per_ohm_m_s": {"best conducting": {"300 K": [0.0088, 0.088, 0.87, 8.2], "600 K": [0.0073, 0.073, 0.73, 7.1], "900 K": [0.0065, 0.063, 0.63, 6.1]}, "second": {"300 K": [0.0052, 0.052, 0.52, 5.0], "600 K": [0.0044, 0.044, 0.44, 4.2], "900 K": [0.0038, 0.037, 0.37, 3.6]}, "third": {"300 K": [0.0032, 0.032, 0.31, 2.4], "600 K": [0.0019, 0.019, 0.19, 1.6], "900 K": [0.0015, 0.015, 0.15, 1.4]}}, "undoped_seebeck_coefficient_microvolt_per_K": {"900 K": -397}, "undoped_seebeck_coefficient_with_scattering_by_density_of_states_microvolt_per_K": {"900 K": -598}, "undoped_seebeck_coefficient_by_axis_microvolt_per_K": {"best conducting": {"900 K": -614}, "second": {"900 K": 374}, "third": {"900 K": 268}}, "undoped_conductivity_over_relaxation_time_1e18_per_ohm_m_s": {"900 K": 0.001}, "undoped_conductivity_over_relaxation_time_by_axis_1e18_per_ohm_m_s": {"best conducting": {"900 K": 0.0023}, "second": {"900 K": 0.00048}, "third": {"900 K": 0.0002}}, "undoped_carriers_of_each_sign_per_cm3": {"900 K": 8e+16}, "fermi_level_below_the_valence_band_top_eV": {"300 K": [-0.16, -0.1, -0.04, 0.03], "600 K": [-0.38, -0.26, -0.14, -0.01], "900 K": [-0.62, -0.44, -0.26, -0.07]}, "conductivity_mass_in_electron_masses": {"300 K": [4.9, 4.9, 5.0, 5.4], "600 K": [6.2, 6.2, 6.2, 6.5], "900 K": [7.4, 7.4, 7.4, 7.7]}, "seebeck_mass_in_electron_masses": {"300 K": [7.3, 7.3, 7.3, 7.4], "600 K": [6.2, 6.2, 6.1, 5.9], "900 K": [5.2, 5.2, 5.1, 5.0]}, "highest_power_factor_over_relaxation_time_1e10_W_per_m_K2_s": {"300 K": 15, "600 K": 22, "900 K": 23}, "doping_at_that_power_factor_per_cm3": {"300 K": 1e+21, "600 K": 1e+21, "900 K": 1e+21}, "seebeck_coefficient_at_that_power_factor_microvolt_per_K": {"300 K": 170, "600 K": 224, "900 K": 252}, "gap_of_these_bands_eV": 1.59}, "ground_state": {"method": "r²SCAN", "program": "dft", "energy_above_hull_meV_per_atom": 0, "magnetic_order": "none"}, "notes_on_the_results": {"notes": ["The undoped crystal's own electrons and holes change the coefficient by 10 μV/K or more up to 10¹⁸ per cm³ at 900 K, and the second set's often at heavier doping and lower temperature too. Those values hang on the gap, and on giving electrons and holes the same relaxation time. r²SCAN usually makes a gap too narrow. HSE06 gives these bands a gap of 3.23 eV.", "The bands have a gap of 1.59 eV, against a gap of 1.59 eV without spin–orbit coupling.", "Within 0.3 eV of their top, the valence bands have maxima at the zone-boundary point k = (0, 0.5, 0) (one valley), at the zone-boundary point k = (0.5, 0.5, 0.5) (one valley) and at the zone-boundary point k = (0.5, 0.5, 0.5) (one valley, 0.16 eV lower). Here k is in the reciprocal axes of the conventional cell. Valleys with a barrier of under 15 meV between them count as one.", "The undoped values hang on the gap, and the coefficient above all on the assumption that electrons and holes have the same relaxation time. At 900 K they hold only for a perfect crystal, since a real one's defects can outnumber so few carriers. At 300 and 600 K the gap is too wide for the sums to give them.", "The highest power factor is sought among the dopings of 10¹⁷ to 10²¹ per cm³ that give the coefficient the carriers' own sign, and leave the Fermi level within 0.5 eV of the gap. At 300, 600 and 900 K it is still rising at one of those limits."]}, "run_times": {"this_property": ["r²SCAN+SOC single point with band energies, 2 runs (14 atoms, 72 k-points): 29 s (bands at 141 k-points) and 51 s (bands at 305 k-points) on 16 vCPUs (AMD EPYC).", "BoltzTraP2, band interpolation and Boltzmann transport (14 atoms, 10 bands, 406 irreducible k-points): 6 s on 4 vCPUs (AMD EPYC).", "BoltzTraP2, band interpolation and search for valleys (14 atoms, 10 bands, 406 irreducible k-points): 3 s on 4 vCPUs (AMD EPYC).", "Together these used 22 vCPU-minutes."]}}